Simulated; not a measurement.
{"material": "amorphous Zr₀.₆Pr₀.₄O₁.₈ on monolayer WSe₂", "family": "amorphous insulators on monolayer channels", "design": {"channel": "WSe2", "host": "Zr", "guest": "Pr", "share": 0.4, "nitrogen": 0}, "what": "one periodic stack of amorphous Zr₀.₆Pr₀.₄O₁.₈ and monolayer WSe₂, with two interfaces", "formula": "Pr16W12Zr24H8O76Se24", "method": "A stack is periodic, with one perfect trigonal prismatic sheet of 12 formula units between the two faces of a film of the insulator. The film was melted and quenched alone by the learned potential PET-MAD, with every mass set to 25 u, and four hydrogens on each face, which extra anions balance (two H₂O in an oxide). Restraints kept it within 21 Å, the anions apart, and each hydrogen on an anion near its face. That potential, with D3's dispersion, laid the sheet on the film and set the stack's height. Then r²SCAN+rVV10 relaxed its atoms for up to about eight steps at Γ, and r²SCAN at one other k-point lined up the sheet and the film's middle by the potentials at their atoms. The insulator's edges are medians over 6 cells of the glass alone, which PET-MAD quenched and r²SCAN relaxed. They are from PBE0 with 1/ε∞ of exact exchange, in one snapshot of PET-MAD's zero-point and 300 K vibrations. The sheet is cut from the 2H crystal, as r²SCAN+rVV10 relaxes that. Its edges are the free sheet's in HSE06, each moved as spin–orbit coupling moves r²SCAN's. The code is our DFT code, but for the crystal, the spin–orbit shifts and the glass's ε∞, which are VASP's.", "check_against_measurements": {"summary": "This method failed its check, against 20 barriers for holes by photoemission on MoS₂ and WS₂ of one or more layers. A change of insulator was 1.31 eV off (root mean square), where 0.5 was allowed and predicting no change gives 1.28. The values were 1.0 eV off, and the worst, one each of TiO₂ and ZnO, 2.5 eV. Three changes of channel on silica were 0.95 eV off, against 0.57. Six conduction edges by internal photoemission were from 0.4 eV too low to 1.4 eV too high. These figures are from before hydrogen was tethered to the anions in the melt. The channel's gap, which the barrier for electrons subtracts, is unchecked, as are the density, the permittivity and the bonds.", "properties": {}}, "known_limit": "Where our DFT code holds a lanthanide's 4f shell in the core, it uses pslibrary's PAW files with an added f projector. That projector was set by agreement with VASP, so a repeat in VASP isn't wholly independent.", "caveats": ["The barriers rest on the dipoles of the film's faces, which the potential and the assumed amount of hydrogen set, and the standard errors leave that out. The potential feels no long-range field, and nothing keeps a film unpolarised. So a stack's barriers are for the film's middle, between faces whose own can differ by 2 eV. An insulator that is grown on a sheet may meet it quite differently, and its screening of the sheet's gap isn't included.", "A stack has a gap if r²SCAN gives it over 0.3 eV at its one k-point. The others are averaged in, and the mean is unsound if they are the majority.", "The learned potential treated Pr as La. DFT has Pr with its 4f shell in the core, so the edges leave out any 4f levels.", "By our own rule, a cell is partly crystallised if its cations' strongest Bragg peak is over half a perfect crystal's. Glassy ones have 0.15 to 0.4 of it, and some lie between.", "The hybrid's gaps of these glasses can miss those of real films by about 2 eV either way. Silica's is 9.9 eV against a measured 8.9 (Afanas'ev and Stesmans, 2000).", "The quick quench leaves defects in some films, such as molecules of water, or silicon with under four anions."], "this_stack": {"electron_barrier_ev": 1.973, "hole_barrier_ev": 1.88, "r2scan_gap_at_one_k_point_ev": 2.178}, "mean_of_all_stacks": {"electron_barrier_ev": 2.228, "hole_barrier_ev": 1.626, "percent_with_a_gap": 100.0}, "partly_crystallised": false, "strongest_bragg_peak_of_the_cations": 0.365, "closest_pair_across_without_hydrogen": {"atoms": "Se–O", "angstrom": 2.87}, "hydrogens_on_no_anion": 0, "oxygens_with_two_or_more_hydrogens": 0, "quench_ps": 14.7, "structure_from_learned_potential": {"lattice_angstrom": [[11.424, 0.0, 0.0], [-5.712, 9.894, 0.0], [0.0, 0.0, 22.926]], "sites_fractional": [["W", 0.1802, 0.6874, 0.0758], ["Se", 0.8461, 0.3547, 0.0019], ["Se", 0.8495, 0.3558, 0.1477], ["W", 0.3454, 0.0201, 0.0767], ["Se", 0.014, 0.6887, 0.0029], ["Se", 0.0132, 0.6865, 0.1481], ["W", 0.1822, 0.1901, 0.0738], ["Se", 0.8472, 0.8538, 0.0033], ["Se", 0.8469, 0.856, 0.1488], ["W", 0.3478, 0.5225, 0.0748], ["Se", 0.0129, 0.1873, 0.002], ["Se", 0.0165, 0.1911, 0.1453], ["W", 0.5143, 0.8547, 0.0764], ["Se", 0.1815, 0.5232, 0.0019], ["Se", 0.1806, 0.5202, 0.1473], ["W", 0.5147, 0.358, 0.0756], ["Se", 0.1789, 0.0177, 0.004], ["Se", 0.1796, 0.025, 0.1473], ["W", 0.6807, 0.6884, 0.0761], ["Se", 0.349, 0.3566, 0.0018], ["Se", 0.3465, 0.3559, 0.1472], ["W", 0.8466, 0.0211, 0.0752], ["Se", 0.5155, 0.6899, 0.0031], ["Se", 0.513, 0.6871, 0.1485], ["W", 0.683, 0.1891, 0.0759], ["Se", 0.3478, 0.8551, 0.0041], ["Se", 0.3462, 0.8535, 0.149], ["W", 0.8474, 0.5211, 0.0752], ["Se", 0.5135, 0.1887, 0.0054], ["Se", 0.5144, 0.1892, 0.147], ["W", 0.0126, 0.8538, 0.0766], ["Se", 0.6813, 0.5227, 0.0028], ["Se", 0.6822, 0.5219, 0.1484], ["W", 0.0142, 0.3566, 0.074], ["Se", 0.6796, 0.0211, 0.0035], ["Se", 0.6818, 0.0223, 0.1485], ["Zr", 0.9163, 0.7395, 0.809], ["O", 0.8272, 0.618, 0.6391], ["O", 0.4293, 0.4337, 0.3966], ["Pr", 0.6763, 0.7062, 0.6068], ["Zr", 0.7529, 0.3971, 0.4038], ["Zr", 0.981, 0.3012, 0.7978], ["Pr", 0.756, 0.0591, 0.344], ["O", 0.3356, 0.5855, 0.2867], ["Zr", 0.0154, 0.0743, 0.6017], ["Zr", 0.7602, 0.0981, 0.6667], ["O", 0.479, 0.4105, 0.8615], ["Zr", 0.4778, 0.9309, 0.6088], ["O", 0.9135, 0.8545, 0.7419], ["O", 0.0975, 0.8392, 0.8435], ["O", 0.1611, 0.3299, 0.351], ["O", 0.2252, 0.6009, 0.4126], ["Zr", 0.6089, 0.1283, 0.8012], ["O", 0.6988, 0.1882, 0.2765], ["Zr", 0.6795, 0.7094, 0.3115], ["O", 0.2197, 0.1081, 0.7835], ["O", 0.0627, 0.4994, 0.2943], ["O", 0.9008, 0.2823, 0.7085], ["O", 0.0466, 0.4949, 0.7857], ["O", 0.8604, 0.2834, 0.3954], ["Zr", 0.3995, 0.5384, 0.7212], ["O", 0.7964, 0.5387, 0.7993], ["O", 0.3316, 0.8085, 0.6688], ["Zr", 0.56, 0.5647, 0.4639], ["O", 0.7772, 0.7595, 0.8486], ["Zr", 0.1996, 0.6564, 0.6142], ["O", 0.7814, 0.3528, 0.5027], ["O", 0.5735, 0.4812, 0.5461], ["Zr", 0.0622, 0.4232, 0.3802], ["O", 0.1032, 0.7703, 0.6014], ["O", 0.6436, 0.9094, 0.6286], ["O", 0.1197, 0.2844, 0.7388], ["Zr", 0.5193, 0.8875, 0.4667], ["O", 0.2714, 0.1481, 0.8918], ["O", 0.9121, 0.0858, 0.2699], ["O", 0.3158, 0.8345, 0.8665], ["O", 0.7215, 0.9847, 0.4502], ["O", 0.403, 0.0394, 0.2973], ["O", 0.594, 0.2887, 0.7573], ["O", 0.3728, 0.0325, 0.6011], ["O", 0.3515, 0.4418, 0.5014], ["Pr", 0.2036, 0.9652, 0.5333], ["Pr", 0.8698, 0.8704, 0.4433], ["Zr", 0.5929, 0.4563, 0.791], ["O", 0.1828, 0.2606, 0.6237], ["O", 0.3227, 0.904, 0.4614], ["Zr", 0.9953, 0.8011, 0.6634], ["Zr", 0.0807, 0.3619, 0.6545], ["Pr", 0.981, 0.6622, 0.2993], ["O", 0.2077, 0.4849, 0.5817], ["O", 0.1186, 0.8868, 0.2601], ["O", 0.495, 0.1312, 0.8729], ["O", 0.6594, 0.0281, 0.7422], ["Pr", 0.5573, 0.2416, 0.554], ["Zr", 0.2611, 0.5583, 0.4977], ["O", 0.5567, 0.226, 0.3899], ["O", 0.4706, 0.309, 0.6327], ["Pr", 0.5504, 0.2851, 0.2815], ["O", 0.7221, 0.529, 0.4473], ["Pr", 0.3978, 0.7998, 0.2954], ["O", 0.0906, 0.3653, 0.465], ["O", 0.7969, 0.2582, 0.8234], ["O", 0.3665, 0.7655, 0.5562], ["O", 0.6264, 0.1466, 0.6359], ["O", 0.0294, 0.7025, 0.7298], ["O", 0.2271, 0.065, 0.3977], ["O", 0.1173, 0.6206, 0.515], ["O", 0.2079, 0.8038, 0.3524], ["O", 0.971, 0.5567, 0.3977], ["O", 0.9602, 0.06, 0.3852], ["Zr", 0.1432, 0.7253, 0.4321], ["O", 0.7582, 0.4589, 0.3221], ["Pr", 0.861, 0.2, 0.4963], ["O", 0.3894, 0.3678, 0.7557], ["O", 0.5029, 0.9319, 0.3819], ["O", 0.6064, 0.6108, 0.7417], ["Pr", 0.8613, 0.4679, 0.7139], ["Zr", 0.3823, 0.0337, 0.3816], ["O", 0.5711, 0.0333, 0.5276], ["Zr", 0.2836, 0.0002, 0.8466], ["Pr", 0.3719, 0.1395, 0.6967], ["O", 0.5573, 0.5207, 0.2825], ["O", 0.623, 0.8439, 0.2915], ["Zr", 0.3745, 0.3827, 0.5839], ["Pr", 0.0946, 0.0651, 0.307], ["O", 0.9252, 0.086, 0.805], ["Zr", 0.0366, 0.0706, 0.7449], ["O", 0.1503, 0.3495, 0.8612], ["O", 0.9175, 0.8688, 0.5962], ["O", 0.9229, 0.1986, 0.5967], ["O", 0.6564, 0.7099, 0.3946], ["Pr", 0.893, 0.5844, 0.5375], ["Zr", 0.3604, 0.4334, 0.3165], ["Pr", 0.6796, 0.8442, 0.7911], ["O", 0.003, 0.4925, 0.6312], ["O", 0.9077, 0.0445, 0.6789], ["O", 0.3229, 0.2548, 0.2846], ["Zr", 0.2885, 0.285, 0.8375], ["O", 0.3917, 0.006, 0.774], ["O", 0.1271, 0.0157, 0.6642], ["O", 0.0212, 0.785, 0.4743], ["O", 0.603, 0.9639, 0.8539], ["O", 0.4285, 0.6855, 0.7754], ["O", 0.8787, 0.79, 0.3202], ["O", 0.2255, 0.5444, 0.6913], ["O", 0.0333, 0.0737, 0.5137], ["Pr", 0.2393, 0.7171, 0.7705], ["O", 0.4508, 0.5531, 0.6371], ["Pr", 0.2103, 0.2403, 0.4443], ["O", 0.7091, 0.7343, 0.5112], ["O", 0.4626, 0.6892, 0.471], ["O", 0.3352, 0.2046, 0.5261], ["H", 0.1436, 0.5085, 0.2755], ["H", 0.2162, 0.9278, 0.2638], ["H", 0.881, 0.0817, 0.2306], ["H", 0.785, 0.2557, 0.2608], ["H", 0.4118, 0.8647, 0.8691], ["H", 0.6255, 0.9855, 0.8945], ["H", 0.16, 0.4004, 0.8964], ["H", 0.5138, 0.1961, 0.9034]]}, "structure_after_r2scan": {"lattice_angstrom": [[11.424, 0.0, 0.0], [-5.712, 9.894, 0.0], [0.0, 0.0, 22.926]], "sites_fractional": [["W", 0.151, 0.7231, 0.0741], ["Se", 0.8168, 0.3892, 0.0004], ["Se", 0.818, 0.3904, 0.147], ["W", 0.3151, 0.0554, 0.076], ["Se", 0.9841, 0.7243, 0.0016], ["Se", 0.9824, 0.7197, 0.1474], ["W", 0.1519, 0.2241, 0.0747], ["Se", 0.819, 0.89, 0.0012], ["Se", 0.8155, 0.8884, 0.1477], ["W", 0.3172, 0.5564, 0.0736], ["Se", 0.9851, 0.2233, 0.0011], ["Se", 0.9851, 0.2262, 0.1462], ["W", 0.4842, 0.8904, 0.0733], ["Se", 0.1511, 0.5575, 0.0004], ["Se", 0.1516, 0.5567, 0.1467], ["W", 0.4846, 0.3925, 0.0747], ["Se", 0.1485, 0.0545, 0.0033], ["Se", 0.1492, 0.0577, 0.1487], ["W", 0.6514, 0.7235, 0.0737], ["Se", 0.3179, 0.3892, 0.001], ["Se", 0.3179, 0.392, 0.1476], ["W", 0.8178, 0.056, 0.0742], ["Se", 0.4846, 0.7234, 0.0005], ["Se", 0.4836, 0.7234, 0.1464], ["W", 0.6522, 0.2229, 0.0742], ["Se", 0.3164, 0.8921, 0.0017], ["Se", 0.318, 0.8878, 0.1476], ["W", 0.8165, 0.5555, 0.0735], ["Se", 0.4825, 0.2233, 0.0034], ["Se", 0.4855, 0.2243, 0.1467], ["W", 0.9832, 0.8894, 0.0759], ["Se", 0.6503, 0.5565, 0.0005], ["Se", 0.6526, 0.5583, 0.147], ["W", 0.9843, 0.3912, 0.0734], ["Se", 0.6522, 0.0571, 0.001], ["Se", 0.6504, 0.0548, 0.1468], ["Zr", 0.9081, 0.725, 0.809], ["O", 0.8162, 0.6058, 0.6365], ["O", 0.4416, 0.4213, 0.4005], ["Pr", 0.6646, 0.6849, 0.6071], ["Zr", 0.7699, 0.3875, 0.4012], ["Zr", 0.9985, 0.3084, 0.7957], ["Pr", 0.781, 0.0543, 0.3445], ["O", 0.3551, 0.5783, 0.2899], ["Zr", 0.0229, 0.0669, 0.6023], ["Zr", 0.7651, 0.0802, 0.6696], ["O", 0.4668, 0.3855, 0.8598], ["Zr", 0.4769, 0.9095, 0.6108], ["O", 0.9024, 0.847, 0.7426], ["O", 0.0969, 0.8268, 0.8383], ["O", 0.1803, 0.3212, 0.353], ["O", 0.2471, 0.5931, 0.4176], ["Zr", 0.6216, 0.1134, 0.8047], ["O", 0.7218, 0.1829, 0.2768], ["Zr", 0.6959, 0.6994, 0.3163], ["O", 0.2313, 0.0863, 0.7793], ["O", 0.0839, 0.4955, 0.2964], ["O", 0.9012, 0.2779, 0.7098], ["O", 0.0426, 0.4956, 0.7861], ["O", 0.8784, 0.2759, 0.3932], ["Zr", 0.3678, 0.5026, 0.7205], ["O", 0.7854, 0.5263, 0.7977], ["O", 0.3182, 0.8086, 0.6675], ["Zr", 0.5725, 0.5507, 0.4655], ["O", 0.7772, 0.7558, 0.8489], ["Zr", 0.1824, 0.645, 0.6112], ["O", 0.7844, 0.341, 0.5], ["O", 0.5871, 0.463, 0.5458], ["Zr", 0.0826, 0.4165, 0.3821], ["O", 0.0873, 0.7634, 0.5953], ["O", 0.6393, 0.8858, 0.6383], ["O", 0.1586, 0.3319, 0.7333], ["Zr", 0.5409, 0.8796, 0.4665], ["O", 0.2682, 0.1254, 0.8894], ["O", 0.9358, 0.0795, 0.2697], ["O", 0.3098, 0.8107, 0.8653], ["O", 0.7413, 0.9775, 0.4506], ["O", 0.4203, 0.0297, 0.2961], ["O", 0.6002, 0.2666, 0.7588], ["O", 0.3832, 0.0201, 0.5983], ["O", 0.3611, 0.4323, 0.5059], ["Pr", 0.2161, 0.9569, 0.5291], ["Pr", 0.8874, 0.8601, 0.44], ["Zr", 0.5786, 0.4296, 0.7889], ["O", 0.1904, 0.2544, 0.6193], ["O", 0.3411, 0.8981, 0.4604], ["Zr", 0.9822, 0.7856, 0.6605], ["Zr", 0.0784, 0.3523, 0.6523], ["Pr", 0.0052, 0.6596, 0.3033], ["O", 0.1901, 0.471, 0.5806], ["O", 0.1349, 0.8837, 0.2604], ["O", 0.5011, 0.1136, 0.8762], ["O", 0.6828, 0.0124, 0.7484], ["Pr", 0.5708, 0.2243, 0.556], ["Zr", 0.2767, 0.5534, 0.5037], ["O", 0.573, 0.2187, 0.3861], ["O", 0.4863, 0.2923, 0.635], ["Pr", 0.569, 0.2763, 0.2832], ["O", 0.7324, 0.5182, 0.4419], ["Pr", 0.4241, 0.7999, 0.2959], ["O", 0.1005, 0.3532, 0.4664], ["O", 0.8102, 0.237, 0.8277], ["O", 0.3667, 0.7445, 0.5601], ["O", 0.6273, 0.1257, 0.6423], ["O", 0.0169, 0.6934, 0.7281], ["O", 0.247, 0.0617, 0.3963], ["O", 0.1273, 0.6186, 0.5149], ["O", 0.2277, 0.7924, 0.3519], ["O", 0.9894, 0.5482, 0.3986], ["O", 0.9839, 0.0635, 0.3889], ["Zr", 0.1593, 0.7154, 0.4335], ["O", 0.7819, 0.452, 0.3196], ["Pr", 0.8721, 0.1966, 0.4945], ["O", 0.3831, 0.3364, 0.7536], ["O", 0.525, 0.926, 0.3814], ["O", 0.5867, 0.5857, 0.743], ["Pr", 0.8554, 0.4563, 0.7127], ["Zr", 0.3988, 0.0255, 0.3809], ["O", 0.5852, 0.0161, 0.5302], ["Zr", 0.2879, 0.9821, 0.8451], ["Pr", 0.3809, 0.1108, 0.6956], ["O", 0.5767, 0.5095, 0.2877], ["O", 0.6473, 0.8377, 0.2926], ["Zr", 0.3864, 0.3572, 0.5851], ["Pr", 0.118, 0.0642, 0.309], ["O", 0.0141, 0.13, 0.813], ["Zr", 0.045, 0.0445, 0.7464], ["O", 0.1743, 0.3695, 0.8582], ["O", 0.8872, 0.8702, 0.6151], ["O", 0.9178, 0.1762, 0.5934], ["O", 0.6624, 0.7045, 0.3984], ["Pr", 0.8783, 0.5805, 0.5312], ["Zr", 0.3779, 0.4251, 0.3187], ["Pr", 0.644, 0.7998, 0.7897], ["O", 0.991, 0.482, 0.6295], ["O", 0.9529, 0.0912, 0.6858], ["O", 0.34, 0.2491, 0.2831], ["Zr", 0.2735, 0.2589, 0.8346], ["O", 0.4038, 0.9856, 0.7747], ["O", 0.1305, 0.0013, 0.663], ["O", 0.0349, 0.7791, 0.4685], ["O", 0.5958, 0.936, 0.8556], ["O", 0.4059, 0.6552, 0.7751], ["O", 0.8946, 0.7825, 0.3309], ["O", 0.2198, 0.5497, 0.6847], ["O", 0.0559, 0.0448, 0.5169], ["Pr", 0.2332, 0.7098, 0.7656], ["O", 0.439, 0.5237, 0.6382], ["Pr", 0.2219, 0.232, 0.4466], ["O", 0.7512, 0.7097, 0.5148], ["O", 0.4936, 0.6862, 0.4842], ["O", 0.3551, 0.1955, 0.524], ["H", 0.1697, 0.5117, 0.2796], ["H", 0.2323, 0.925, 0.2668], ["H", 0.8953, 0.0659, 0.2318], ["H", 0.8099, 0.2591, 0.2677], ["H", 0.4055, 0.8388, 0.8678], ["H", 0.6177, 0.9539, 0.8964], ["H", 0.2206, 0.4583, 0.8755], ["H", 0.5073, 0.1923, 0.8948]]}, "definitions": "The barrier for holes is the channel's valence edge less the insulator's, and that for electrons is the insulator's conduction edge less the channel's. By our own rule, the glass's valence edge passes over one filled level for every 20 anions, which in oxides usually puts it 0.2 to 0.7 eV under the highest, and with nitrogen can put it further. Its conduction edge passes over up to as many empty levels that are spread over fewer than ten atoms.", "run_times": ["r²SCAN and HSE06 on the channel in our DFT code, 2 runs (3 to 12 atoms): 24 to 45 s each on 16 vCPUs (AMD EPYC, Intel Xeon).", "melt, quench and vibrations of the glass with PET-MAD, 6 runs (98 atoms): 1,494 to 2,670 s each on 4 vCPUs (AMD EPYC).", "r²SCAN relaxation of the glass in our DFT code, 6 runs (98 atoms): 124 to 771 s each on 16 vCPUs (AMD EPYC, Intel Xeon).", "levels of the glass in our DFT code, once with HSE06 and twice with dielectric-dependent PBE0, 6 runs (98 atoms): 216 to 422 s each on 16 vCPUs (AMD EPYC, Intel Xeon).", "melt and quench of the film with PET-MAD, 16 runs (124 atoms): 1,286 to 2,872 s each on 4 vCPUs (AMD EPYC, Intel Xeon).", "relaxation of the sheet on the film with PET-MAD and D3, 16 runs (160 atoms): 384 to 839 s each on 4 vCPUs (AMD EPYC).", "r²SCAN+rVV10 relaxation of the stack in our DFT code, 16 runs (160 atoms): 88 to 340 s each on 16 vCPUs (AMD EPYC, Intel Xeon)."]}